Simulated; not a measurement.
{"formula": "Ti5Pd4P4", "space_group": "I4/m", "property": "plasma frequency and Fermi velocity", "method": {"name": "r²SCAN", "program": "The DFT code and BoltzTraP2 26.3.1", "known_error": "In our tests on 28 metals, its plasma frequencies missed the measured ones by 13% in the median and were mostly too high, most of all in the magnets Fe and FeSn, at 1.7 and 2.6 times the measured."}, "notes": ["BoltzTraP2 interpolated the bands from 1142 irreducible k-points. The sums over the Fermi surface are at 300 K, without spin–orbit coupling. The plasma frequency is Drude's, unscreened. All electrons are taken to have one mean free path λ, which isn't calculated. Correlations that make electrons heavier are left out."], "values": {"plasma_frequency_eV": 2.49, "rms_fermi_velocity_1e5_m_per_s": 2.41, "resistivity_times_mean_free_path_1e-16_ohm_m2": 20.6, "lowest_plasma_frequency_eV": 2.38, "highest_plasma_frequency_eV": 2.55, "resistivity_times_mean_free_path_along_best_axis_1e-16_ohm_m2": 20.1, "resistivity_times_mean_free_path_along_worst_axis_1e-16_ohm_m2": 21.8}, "structure": {"cell": {"a": 10.224, "c": 3.6}, "sites": [["Ti", "2a", 0, 0, 0], ["Ti", "8h", 0.3054, 0.3822, 0], ["Pd", "8h", 0.1171, 0.5956, 0], ["P", "8h", 0.0632, 0.2342, 0]], "relaxed_in": "r²SCAN", "starting_structure": "a calculated one, made by putting other elements into a structure from the Materials Project or the Crystallography Open Database and relaxing it with the learned potential PET-OMat"}, "ground_state": {"method": "r²SCAN", "program": "dft", "energy_above_hull_meV_per_atom": 16, "magnetic_order": "none"}, "notes_on_the_results": {"notes": ["The plasma frequency is 2.55 eV in the ab plane and 2.38 along c, with a root mean square of 2.49. On their own k-mesh, these sums have 0.59 states per eV and atom at the Fermi level.", "The resistivity times λ is 20.1 × 10⁻¹⁶ Ω m² in the ab plane and 21.8 along c, with a harmonic mean of 20.6."]}, "run_times": {"this_property": ["r²SCAN single point with band energies, 7 runs (13 atoms, 324 k-points): from 10 s (bands at 56 k-points) to 35 s (bands at 1,142 k-points) on 16 vCPUs (AMD EPYC), summing to 2.5 min.", "BoltzTraP2, band interpolation and Boltzmann transport, 4 runs (13 atoms, 7 bands): from 3 s (56 irreducible k-points) to 7 s (1,142 irreducible k-points) on 4 vCPUs (AMD EPYC), summing to 18 s.", "Together these used 42 vCPU-minutes."]}}